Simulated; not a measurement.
{"formula": "Ru3RhAl4", "space_group": "P4/mmm", "property": "orbital make-up of the electronic states", "method": {"name": "r²SCAN, with Löwdin's projections of the states", "program": "our DFT code", "known_error": "In our tests on 61 crystals, our DFT code and VASP agreed within 0.05 eV on a centre and 1 point on a share nine times in ten, but another choice of orbitals often changes a share by 10 to 60% of itself, and typically moves a centre by 0.1 eV, or by 0.3 for an early metal's d and 0.7 for a metal's p."}, "notes": ["Our DFT code projects the states on free atoms' orbitals, made orthogonal by Löwdin's method, and our own script averages over energy, so counts and shares are approximate.", "A shell's centre is the mean energy of the middle 80% of its filled states, over all its element's atoms, and its marks are the means around their 10% and 90% points. Its count includes its share of the bonds, so a formally empty shell has one too.", "Energies are from the Fermi level, and states are counted down to −12 eV, or −17 for Al 3p. A shell may have gaps between its marks, so its centre is a mean and needn't be a level. Weight in a distant band can pull a mark far out, and the centre too.", "Densities of states are of both spins, and are converged to about 5%, except beside narrow peaks and in dips. Those at the Fermi level are averaged over about 0.1 eV, so beside a steep edge they take in its tail.", "The rest of the states lies in shells that aren't named, such as most elements' outer s, or in no orbital, as between the atoms. Most metals' empty p shells aren't projected on, so their neighbours' counts and shares take in part of that weight."], "caution": "The crystal's structure or ground state is in some doubt; see the notes after the results.", "values": {"filled_shells": {"Ru 4d": {"electrons_per_atom": 7.6, "centre_eV": -2.14, "lower_mark_eV": -4.9, "upper_mark_eV": -0.5}, "Rh 4d": {"electrons_per_atom": 8.5, "centre_eV": -2.86, "lower_mark_eV": -5.2, "upper_mark_eV": -1.2}, "Al 3p": {"electrons_per_atom": 2.0, "centre_eV": -3.82, "lower_mark_eV": -7.2, "upper_mark_eV": -1.0}}, "states_at_the_fermi_level_per_eV_per_atom": 0.64, "mean_states_per_eV_per_atom_in_ranges_from_the_fermi_level": {"−1.5 to 0 eV": 1.06, "−0.3 to 0 eV": 0.67, "0 to 0.3 eV": 0.5, "0 to 1.5 eV": 0.25}, "shares_at_the_fermi_level_percent": {"Ru 4d": 78, "Al 3p": 11, "Rh 4d": 7, "the rest": 4}, "states_at_the_fermi_level_per_eV_per_atom_of_its_element": {"Ru 4d": 1.34, "Rh 4d": 0.34, "Al 3p": 0.14}}, "structure": {"cell": {"a": 2.978, "c": 11.944}, "sites": [["Ru", "1a", 0, 0, 0], ["Ru", "2g", 0, 0, 0.2499], ["Rh", "1b", 0, 0, 0.5], ["Al", "2h", 0.5, 0.5, 0.1247], ["Al", "2h", 0.5, 0.5, 0.3719]], "relaxed_in": "r²SCAN", "starting_structure": "a calculated one from the Alexandria database"}, "ground_state": {"method": "r²SCAN", "program": "our DFT code", "energy_above_hull_meV_per_atom": 9, "magnetic_order": "none"}, "notes_on_the_results": {"notes": ["Within 1.5 eV of the Fermi level the density of states, per eV and atom and averaged over about 0.1 eV, is highest (1.36) at −1.20 eV. It stays above half of that from −2.53 to −0.18 eV, which reaches beyond those 1.5 eV. Within 1.5 eV of the Fermi level it is lowest (0.16) at +1.35 eV.", "The remaining notes are on the crystal's structure and ground state.", "Another structure of this formula, one built by analogy with a form of RhIr₃Al₄, in space group I4/mmm, lies 7 meV per atom below the crystal."]}, "run_times": {"this_property": ["Our DFT code, r²SCAN single point with density of states (8 atoms, 432 k-points, 2,904-point k-mesh for the density of states): 7 s on 16 vCPUs (AMD EPYC)."]}}